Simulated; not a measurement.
{"formula": "BaThAs2", "space_group": "R-3m", "property": "band gap", "method": {"name": "HSE06, without phonons or spin–orbit coupling, but for the values that name the coupling", "program": "dft", "known_error": "In our tests on 27 semiconductors to which it gave under 1 eV, HSE06 missed the measured gap by 0.2 eV on average."}, "notes": ["The change that spin–orbit coupling makes to the gap is from HSE06 made self-consistent with it.", "In our tests on 16 gaps under 4 eV, HSE06 with the coupling was 0.2 eV narrower than measured on average, and it can be 1 eV narrower in an ionic crystal.", "Coordinates of k are in the reciprocal axes of the conventional cell."], "structure": {"cell": {"a": 4.411, "c": 22.535}, "sites": [["Ba", "3a", 0, 0, 0], ["Th", "3b", 0, 0, 0.5], ["As", "6c", 0, 0, 0.2379]], "relaxed_in": "r²SCAN+rVV10", "starting_structure": "a calculated one from the Open Quantum Materials Database"}, "values": {"band_gap_eV": 0.65, "gap_type": "indirect", "valence_top_at": "Γ", "conduction_bottom_at": "zone-boundary point k = (0, 0.5, 1)", "least_direct_gap_eV": 0.95, "least_direct_gap_at": "zone-boundary point k = (0, 0.5, 1)", "band_gap_with_spin_orbit_eV": 0.51, "least_direct_gap_with_spin_orbit_eV": 0.73}, "ground_state": {"method": "r²SCAN+rVV10", "program": "dft", "energy_above_hull_meV_per_atom": 0, "band_gap_eV": 0.54, "band_gap_with_spin_orbit_eV": 0.42, "magnetic_order": "none"}, "run_times": {"this_property": ["HSE06 single point with band energies (4 atoms, 108 k-points, bands at 2 k-points): 12 s on 16 vCPUs (AMD EPYC).", "HSE06 single point (4 atoms, 32 k-points): 6 s on 16 vCPUs (AMD EPYC).", "HSE06+SOC single point (4 atoms, 32 k-points): 22 s on 16 vCPUs (AMD EPYC).", "Together these used 11 vCPU-minutes."]}}